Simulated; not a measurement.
{"material": "amorphous SiO₂/largely crystalline HfO₂ with an oxide layer of 50% Ba and 50% Li", "family": "dipole layers between amorphous silica and largely crystalline hafnia", "design": {"dopant": "Li", "codopant": "Ba", "share": 50}, "added_cations_1e14_per_cm2": {"Ba": 3.63, "Li": 3.63}, "method": "Learned potentials made this structure. NEP89 quenched the two films, and PET-MAD relaxed them, and then, with every mass set to 25 u, melted the middle of the stack at 5000 K, held it at 3200 K for 4.5 ps, cooled it to 1400 K in 9 ps and then to 100 K, and relaxed it. r²SCAN at 500 eV (PAW, Γ point, dipole correction) then relaxed it for up to 12 steps, towards 0.12 eV/Å. Atoms tagged 0 stayed where the potentials put them, and those tagged 2 moved as one body. The undoped stacks' and crystalline oxides' values were calculated beforehand in the DFT code, with the same PAW files. A threshold shift is the vacuum step of a blank, which is the same stack with a layer of HfO₂, less this stack's.", "check_against_measurements": "This method missed its check: for six elements, differences between mean shifts were 0.32 V off, where 0.25 was allowed and predicting no change gives 0.44. That supports a large change's direction, and not its size. The other quantities are unchecked. No measured shift was compared for Ba. No measured shift was compared for Li.", "limits": "There is no silicon channel, gate metal or fixed charge, and the layer was put at the interface by hand. The potentials have no explicit long-range electrostatics. PET-MAD's energies favour large dipoles more than r²SCAN's do, so it probably exaggerates differences between layers. The slab's free faces can set its gap. The melt's height is fixed by an assumed volume for each oxide, which the added thickness mostly repeats.", "note": "This is one small glass. Its step scatters from glass to glass by 0.6 to 1.2 V, depending on the layer, so only the mean of many is a prediction. A state's shares are as the DFT code divides it among the atoms, and another division would give other shares.", "zero_of_the_shifts": "The blank only adds HfO₂ to HfO₂, which should shift nothing, yet its vacuum step lies 0.26 ± 0.05 V from that of the stack with no layer, for an unknown cause. So the zero of these shifts is unsure by about that much, and those from the blank were mostly more negative than the measured ones.", "threshold_shift_of_all_cells_V": {"mean": -1.158, "standard_error": 0.077, "cells": 126, "mean_from_the_stack_with_no_layer": -0.893}, "r2SCAN": {"vacuum_step_hafnia_less_silica_eV": 0.055, "slab_gap_eV": 4.025, "highest_filled_state_shares": {"O": 0.96, "Si": 0.0, "Hf": 0.04, "Li": 0.0, "Ba": 0.0}, "lowest_empty_state_shares": {"O": 0.66, "Si": 0.15, "Hf": 0.06, "Li": 0.03, "Ba": 0.11}, "threshold_shift_V": -1.884, "largest_force_left_eV_per_angstrom": 0.093, "dopants": {"Ba": {"effective_coordination_number": 4.78, "oxygen_bond_angstrom": 2.692, "share_of_its_oxygens_on_Si": 0.63, "share_of_its_oxygens_on_Hf": 0.42}, "Li": {"effective_coordination_number": 2.89, "oxygen_bond_angstrom": 1.942, "share_of_its_oxygens_on_Si": 0.91, "share_of_its_oxygens_on_Hf": 0.18}}, "Si_O_Si_bridges": 43, "oxygens_on_one_Si": 11, "O_O_bonds": 0}, "structure_from_the_learned_potentials": {"cell_angstrom": [10.5, 10.5, 28.0], "elements": "O O Si O O Si O O O O Si Si O Si O O Si Si Si O Si O O O Si Si O O O O Si Si O O O O Si O O O O O Si O Si Si O Si O O O O Si O O O O O O O O Si O Si Si Si O O Si O O O O O Hf O O O O O O Hf Hf Hf Hf O Hf Hf O O O O O O O Hf O Hf O O O O O O Hf O Hf Hf O O Hf O Hf O O O O O Hf Hf Hf O O Hf O O O Hf O O O Hf Hf O O Hf O O O O Hf Hf O O Li O O Li Ba Ba Ba O O O Li Ba Li O", "tags": "10011100110111100111001010010100011010000001010000110001011001111111010121122121211112211111222221211221122211222122111111112222111221221211222211111111111111", "positions_angstrom": [[10.322, 5.202, 10.872], [4.109, 6.675, 7.138], [1.584, 4.051, 7.661], [7.265, 9.796, 12.232], [8.873, 5.882, 13.108], [0.878, 4.005, 10.611], [2.352, 7.379, 5.384], [8.678, 5.124, 7.278], [3.215, 10.035, 9.851], [8.59, 3.448, 9.298], [1.629, 8.667, 6.105], [8.879, 5.215, 11.698], [7.101, 9.729, 14.955], [2.885, 9.042, 11.133], [2.317, 8.935, 14.818], [1.655, 8.47, 7.731], [7.398, 9.168, 8.194], [4.584, 6.751, 12.214], [7.013, 0.172, 10.794], [3.312, 5.803, 12.624], [3.836, 0.393, 5.963], [2.869, 3.189, 7.193], [5.437, 6.993, 13.534], [0.127, 3.354, 7.497], [3.062, 4.186, 12.816], [7.943, 5.652, 5.914], [7.91, 9.407, 5.094], [9.401, 9.643, 14.091], [6.96, 10.434, 7.274], [1.754, 8.079, 10.582], [5.672, 6.67, 7.558], [6.789, 10.482, 5.653], [5.194, 10.15, 5.413], [4.11, 2.011, 9.906], [2.446, 10.005, 12.352], [5.534, 3.272, 6.319], [7.977, 10.333, 13.658], [0.074, 8.82, 5.617], [6.182, 8.06, 8.253], [6.534, 6.389, 6.226], [7.602, 4.289, 5.042], [2.514, 9.981, 5.711], [3.943, 3.288, 5.963], [4.212, 8.258, 11.682], [9.007, 8.393, 5.82], [2.838, 10.215, 13.943], [3.984, 0.674, 7.568], [2.973, 6.073, 6.132], [8.116, 2.613, 6.944], [3.692, 1.853, 5.209], [0.099, 2.536, 10.54], [1.724, 4.341, 9.27], [9.042, 3.619, 7.792], [3.614, 4.779, 5.309], [7.008, 1.477, 5.009], [5.205, 6.05, 10.913], [8.846, 6.849, 5.267], [1.805, 3.773, 11.89], [3.611, 3.831, 17.033], [8.65, 8.45, 7.418], [5.913, 5.393, 8.526], [4.287, 0.551, 9.181], [8.358, 1.157, 10.618], [8.954, 2.625, 10.632], [5.116, 2.567, 11.064], [6.305, 5.216, 10.099], [7.754, 5.727, 10.605], [6.111, 3.647, 10.397], [7.038, 2.917, 5.778], [7.909, 9.508, 9.692], [1.665, 5.462, 6.883], [4.472, 10.169, 14.189], [0.456, 6.034, 22.985], [1.32, 5.224, 17.878], [10.287, 6.329, 17.563], [8.096, 7.775, 20.976], [5.376, 0.78, 21.171], [8.125, 1.411, 13.738], [8.141, 2.523, 22.931], [4.139, 9.5, 19.393], [0.451, 2.534, 22.99], [5.355, 10.35, 16.06], [1.92, 9.224, 16.782], [2.739, 4.18, 18.807], [4.637, 7.741, 18.584], [0.449, 9.536, 22.991], [6.848, 4.274, 22.558], [7.926, 8.15, 18.967], [5.581, 0.926, 17.879], [8.388, 0.462, 17.272], [1.655, 10.049, 18.702], [6.898, 2.974, 18.698], [8.096, 4.272, 20.973], [8.141, 9.52, 22.937], [5.376, 4.279, 21.168], [1.598, 7.785, 22.562], [0.126, 0.782, 21.174], [0.103, 0.836, 18.535], [2.846, 7.791, 20.975], [6.57, 6.604, 18.81], [4.167, 2.621, 19.287], [8.096, 0.771, 20.978], [5.376, 7.782, 21.17], [9.241, 6.24, 19.257], [9.217, 9.514, 16.104], [0.124, 7.784, 21.175], [4.26, 2.53, 21.457], [6.847, 7.775, 22.561], [2.19, 1.118, 14.34], [8.614, 3.564, 11.901], [1.596, 0.784, 22.565], [8.146, 6.019, 22.931], [9.512, 2.529, 21.46], [5.415, 1.973, 15.508], [5.7, 2.528, 22.985], [2.892, 9.536, 22.936], [0.31, 0.209, 16.56], [0.281, 7.994, 16.48], [7.591, 4.856, 18.461], [7.44, 0.957, 18.95], [5.38, 2.957, 17.249], [3.403, 0.191, 16.807], [3.976, 5.85, 19.259], [3.328, 0.766, 18.795], [2.847, 4.282, 20.972], [2.897, 6.034, 22.926], [2.894, 2.537, 22.934], [9.514, 6.028, 21.459], [9.443, 9.633, 19.316], [6.694, 9.56, 19.23], [8.409, 7.902, 17.026], [9.51, 9.531, 21.463], [6.845, 0.774, 22.562], [5.36, 8.46, 16.834], [5.703, 6.028, 22.982], [4.264, 6.031, 21.454], [1.671, 2.184, 18.643], [0.126, 4.279, 21.174], [2.926, 7.688, 17.518], [9.305, 2.153, 19.32], [1.601, 4.282, 22.56], [4.259, 9.532, 21.461], [5.698, 9.527, 22.989], [2.847, 0.788, 20.979], [3.351, 2.373, 15.166], [6.32, 4.705, 16.878], [4.348, 3.304, 12.299], [2.222, 7.263, 8.95], [0.156, 9.645, 9.406], [3.477, 6.149, 15.516], [0.061, 2.305, 14.197], [8.967, 5.04, 16.929], [2.692, 3.948, 14.33], [5.767, 0.033, 9.649], [6.32, 2.02, 13.765], [7.424, 6.419, 15.04], [5.551, 8.992, 13.169], [6.034, 1.387, 11.679]]}, "structure_after_r2SCAN": {"cell_angstrom": [10.5, 10.5, 28.0], "elements": "O O Si O O Si O O O O Si Si O Si O O Si Si Si O Si O O O Si Si O O O O Si Si O O O O Si O O O O O Si O Si Si O Si O O O O Si O O O O O O O O Si O Si Si Si O O Si O O O O O Hf O O O O O O Hf Hf Hf Hf O Hf Hf O O O O O O O Hf O Hf O O O O O O Hf O Hf Hf O O Hf O Hf O O O O O Hf Hf Hf O O Hf O O O Hf O O O Hf Hf O O Hf O O O O Hf Hf O O Li O O Li Ba Ba Ba O O O Li Ba Li O", "tags": "10011100110111100111001010010100011010000001010000110001011001111111010121122121211112211111222221211221122211222122111111112222111221221211222211111111111111", "positions_angstrom": [[10.346, 5.182, 10.859], [4.109, 6.675, 7.138], [1.584, 4.051, 7.661], [7.282, 9.794, 12.175], [8.903, 5.934, 13.065], [0.886, 3.974, 10.595], [2.352, 7.379, 5.384], [8.678, 5.124, 7.278], [3.228, 9.989, 9.779], [8.59, 3.448, 9.29], [1.629, 8.667, 6.105], [8.898, 5.222, 11.681], [7.168, 9.754, 14.85], [2.892, 9.025, 11.077], [2.414, 8.986, 14.704], [1.655, 8.47, 7.731], [7.398, 9.168, 8.194], [4.559, 6.738, 12.178], [7.017, 0.184, 10.766], [3.277, 5.787, 12.534], [3.836, 0.393, 5.963], [2.869, 3.189, 7.193], [5.376, 6.999, 13.514], [0.127, 3.354, 7.497], [3.055, 4.173, 12.778], [7.943, 5.652, 5.914], [7.91, 9.407, 5.094], [9.479, 9.708, 13.966], [6.96, 10.434, 7.274], [1.734, 8.072, 10.564], [5.672, 6.67, 7.558], [6.789, 10.482, 5.653], [5.194, 10.15, 5.413], [4.095, 1.989, 9.906], [2.493, 10.045, 12.254], [5.534, 3.272, 6.319], [8.032, 10.365, 13.567], [0.074, 8.82, 5.617], [6.182, 8.06, 8.253], [6.534, 6.389, 6.226], [7.602, 4.289, 5.042], [2.514, 9.981, 5.711], [3.943, 3.288, 5.963], [4.213, 8.23, 11.606], [9.007, 8.393, 5.82], [2.922, 10.268, 13.833], [3.984, 0.674, 7.568], [2.973, 6.073, 6.132], [8.116, 2.613, 6.944], [3.692, 1.853, 5.209], [0.096, 2.518, 10.491], [1.734, 4.339, 9.26], [9.042, 3.619, 7.792], [3.614, 4.779, 5.309], [7.008, 1.477, 5.009], [5.244, 6.018, 10.925], [8.846, 6.849, 5.267], [1.828, 3.7, 11.844], [3.692, 3.936, 16.891], [8.65, 8.45, 7.418], [5.913, 5.393, 8.526], [4.293, 0.539, 9.173], [8.36, 1.166, 10.584], [8.956, 2.63, 10.63], [5.115, 2.563, 11.046], [6.327, 5.196, 10.088], [7.782, 5.708, 10.566], [6.114, 3.625, 10.358], [7.038, 2.917, 5.778], [7.919, 9.516, 9.677], [1.665, 5.462, 6.883], [4.555, 10.238, 14.061], [0.521, 6.152, 22.824], [1.418, 5.346, 17.64], [10.339, 6.42, 17.408], [8.161, 7.893, 20.816], [5.441, 0.898, 21.011], [8.159, 1.442, 13.633], [8.205, 2.642, 22.77], [4.201, 9.624, 19.241], [0.516, 2.652, 22.83], [5.433, 10.431, 15.952], [1.992, 9.332, 16.666], [2.796, 4.289, 18.651], [4.72, 7.851, 18.47], [0.514, 9.655, 22.831], [6.913, 4.393, 22.397], [7.993, 8.224, 18.818], [5.644, 1.007, 17.751], [8.421, 0.546, 17.098], [1.714, 10.174, 18.563], [6.952, 3.036, 18.605], [8.161, 4.391, 20.812], [8.205, 9.638, 22.776], [5.44, 4.398, 21.007], [1.663, 7.903, 22.402], [0.19, 0.9, 21.014], [0.17, 0.957, 18.394], [2.911, 7.909, 20.815], [6.658, 6.671, 18.687], [4.229, 2.74, 19.126], [8.161, 0.89, 20.818], [5.44, 7.901, 21.009], [9.337, 6.332, 19.118], [9.295, 9.578, 15.979], [0.188, 7.903, 21.015], [4.325, 2.649, 21.297], [6.912, 7.894, 22.4], [2.282, 1.174, 14.224], [8.628, 3.578, 11.89], [1.661, 0.903, 22.405], [8.21, 6.137, 22.771], [9.576, 2.647, 21.299], [5.49, 2.06, 15.39], [5.764, 2.646, 22.824], [2.956, 9.654, 22.775], [0.369, 0.326, 16.413], [0.365, 8.108, 16.354], [7.683, 4.907, 18.379], [7.502, 1.019, 18.802], [5.452, 3.048, 17.137], [3.476, 0.29, 16.658], [4.034, 5.957, 19.094], [3.391, 0.877, 18.651], [2.912, 4.401, 20.811], [2.962, 6.153, 22.766], [2.959, 2.656, 22.773], [9.578, 6.147, 21.298], [9.481, 9.759, 19.142], [6.749, 9.62, 19.084], [8.504, 7.943, 16.879], [9.574, 9.65, 21.302], [6.91, 0.893, 22.402], [5.45, 8.546, 16.712], [5.768, 6.147, 22.821], [4.328, 6.15, 21.293], [1.73, 2.314, 18.468], [0.19, 4.398, 21.013], [3.01, 7.824, 17.405], [9.371, 2.277, 19.152], [1.666, 4.4, 22.4], [4.324, 9.65, 21.3], [5.763, 9.646, 22.828], [2.911, 0.907, 20.818], [3.426, 2.41, 15.085], [6.418, 4.766, 16.788], [4.366, 3.313, 12.283], [2.127, 7.222, 8.953], [0.153, 9.68, 9.462], [3.381, 6.212, 15.445], [0.119, 2.3, 14.284], [9.05, 5.086, 16.83], [2.659, 3.968, 14.286], [5.779, 0.034, 9.619], [6.361, 2.045, 13.672], [7.392, 6.467, 15.0], [5.598, 8.978, 13.124], [6.041, 1.384, 11.645]]}, "run_times": ["melt and quench of 2 cells with the learned potential PET-MAD, 64 runs (158 atoms): 1,966 to 4,964 s each on 4 vCPUs (AMD EPYC, Intel Xeon).", "r²SCAN relaxation, 126 runs (158 atoms): 101 to 1,729 s each on 16 vCPUs (AMD EPYC, Intel Xeon).", "HSE06 single point, 4 runs (158 atoms): 410 to 620 s each on 16 vCPUs (AMD EPYC)."]}